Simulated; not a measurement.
{"formula": "Cs4NpO5", "space_group": "I4", "property": "electric field gradients and quadrupole couplings", "method": {"name": "r²SCAN+U (U = 1 eV on Np)", "program": "dft", "known_error": "In our tests on 74 crystals, none a known magnet or with a U, 83 quadrupole couplings lay typically 10% from the measured ones, but small ones can be far off, and in four salts with nearly degenerate d orbitals Fe's Mössbauer splittings were mostly 1.6 to 3 times too large."}, "notes": ["The gradients are for atoms at rest. Vzz is the tensor's principal value of largest size. A coupling is the size of eQVzz/h, for the isotope's tabulated quadrupole moment Q (Stone, IAEA, INDC(NDS)-0833, 2021). A site's number counts its element's sites in the structure's order.", "Spin–orbit coupling is left out, which can move the gradients at and beside Np. In our tests it moved some heavy elements' by next to nothing, and Bi's in Bi₂Se₃ by over half.", "The gradients are those of the magnetic state, whose order, uneven filling of the orbitals or slight distortion can give a site a gradient or an asymmetry that the structure's symmetry forbids. Where it makes a site's atoms differ, the largest is given. An NQR line leaves out the hyperfine field of that order, which would split it.", "The remaining notes are on the crystal's structure and ground state.", "The ground state's moments on neptunium are the spins alone, without the orbital moments that spin–orbit coupling brings. The real moments on neptunium, and their order, may be quite different, or they may vanish.", "With spin–orbit coupling a gap in r²SCAN+U is usually too narrow, so it needn't be nearer the real one than the gap without.", "r²SCAN+U can choose the wrong magnetic order, or give one to a crystal that really has none."], "caution": "Some of these results are doubtful; see the notes after them.", "values": {"sites": {"Cs": {"Vzz_1e21_V_per_m2": 12.4, "asymmetry": 0.93, "isotope": "133Cs", "quadrupole_coupling_size_MHz": 1.02, "highest_NQR_line_MHz": 0.199}, "Np": {"Vzz_1e21_V_per_m2": null}, "O1": {"Vzz_1e21_V_per_m2": 2.02, "asymmetry": 0.0, "Vzz_axis": "along c (towards a neighbouring Np)", "isotope": "17O", "quadrupole_coupling_size_MHz": 1.25, "highest_NQR_line_MHz": 0.375}, "O2": {"Vzz_1e21_V_per_m2": -3.42, "asymmetry": 0.94, "Vzz_axis": "at right angles to c", "isotope": "17O", "quadrupole_coupling_size_MHz": 2.12, "highest_NQR_line_MHz": 0.566}}}, "structure": {"cell": {"a": 9.089, "c": 5.835}, "sites": [["Cs", "8c", 0.0981, 0.2994, 0], ["Np", "2a", 0, 0, 0.4773], ["O", "2a", 0, 0, 0.1195], ["O", "8c", 0.0729, 0.2072, 0.4965]], "relaxed_in": "r²SCAN+U (U = 1 eV on Np)", "starting_structure": "a calculated one from the Alexandria database"}, "ground_state": {"method": "r²SCAN+U", "program": "dft", "energy_above_hull_meV_per_atom": 54, "magnetic_order": "antiferromagnetic", "kind_of_order_is_decided_in_this_method": false}, "notes_on_the_results": {"notes": ["In 10²¹ V/m², Vzz comes out as +80.5 (asymmetry 0.00) at Np. That isn't given as a value, since the f shell may be partly filled, and this calculation can't be relied on for which of its orbitals are filled.", "By Löwdin's projections, O1's p orbital along the axis of Vzz holds 1.56 electrons, and the two across it 1.62 each on average; O2's p orbital along the axis of Vzz holds 1.64 electrons, and the two across it 1.55 each on average. These counts move charge from anions to cations, so they compare only between sites with like neighbours, and to about 0.03 electron. In our tests an imbalance of under 0.2 electron followed the gradient poorly.", "Where the asymmetry is near 1, Vzz's sign and axis say little.", "The remaining notes are on the crystal's structure and ground state.", "The crystal lies 54 meV per atom above another structure of this formula, one built by analogy with a form of Tl₄NpO₅, in space group I4/m.", "The magnetic order is undecided, since the lowest states are too close to rank with confidence.", "The gap depends on the order: in r²SCAN+U and on the same k-points, another state, with a net moment of 1.0 μB per formula unit, has a gap that is 0.17 eV narrower.", "The electrons with a U may settle in several states, and this is the lowest that a search found in this cell."]}, "run_times": {"this_property": ["r²SCAN+U single point with electric field gradients (20 atoms, 96 k-points, spin-polarised): 1.7 min on 16 vCPUs (Intel Xeon).", "r²SCAN+U single point (20 atoms, 96 k-points, spin-polarised): 68 s on 16 vCPUs (AMD EPYC).", "Together these used 45 vCPU-minutes."]}}